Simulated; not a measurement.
{"formula": "Ca2NiPd2", "space_group": "Immm", "property": "optical response and colour of a metal", "method": {"name": "r²SCAN", "program": "dft", "known_error": "In our tests on 21 metals, its reflectance near 633 nm missed the measured one by 4 percentage points in the median, but by 19 to 28 in copper, TiN and AuAl₂, and in an earlier test by 38 in VN."}, "notes": ["The spectrum is that of independent particles, without local fields or spin–orbit coupling. The free electrons' damping isn't calculated, but taken as 0.1 eV. The transitions between bands are smeared by 0.1 eV, and their lifetimes, which would smooth peaks and dips, are left out.", "A reflectance is a flat surface's at normal incidence, and the colour is that of its mirror reflection in daylight. They and ε are means over polarisations. The film is free-standing and has that mean ε, and the sunlight is AM1.5G. The sphere is far smaller than the wavelength, and a value for a range is a mean over photon energy. The dip is the lowest clear local minimum from 390 to 750 nm, and its place is only rough.", "The lowest plasmon is taken as the first energy at which ε₁ rises through zero with an ε₂ under 2, or under 5 if that zero is sharp. The strongest peak of energy loss can lie far higher. Over 8 eV ε₁ often grazes zero, so the plasmon can be many eV wide, and another zero could have counted. Its energy hasn't been tested against measurement."], "values": {"unscreened_plasma_energy_of_free_electrons_eV": 3.41, "least_unscreened_plasma_energy_over_polarisations_eV": 2.85, "polarisation_of_plasmon_and_onset": "along b", "lowest_plasmon_eV": 8.08, "interband_onset_eV": null, "reflectance_percent": {"450 nm": 53, "550 nm": 51, "633 nm": 53, "650 nm": 53}, "permittivity_at_633_nm": {"ε1": -3.9, "ε2": 15}, "dip_in_reflectance": {"wavelength_nm": 500, "reflectance_percent": 48}, "interband_ε2": {"0.5 eV": 68, "0.75 eV": 30, "1 eV": 22, "1.25 eV": 22, "1.5 eV": 18, "2 eV": 14, "3 eV": 8.8, "5 eV": 5.1}, "plasmonic_quality_−ε1/ε2_at_633_nm": 0.26, "colour_CIELAB": {"L*": 77, "a*": 3, "b*": -1, "C*": 3}, "sunlight_absorbed_by_an_opaque_piece_percent": 45, "daylight_through_a_10_nm_film_percent": 34, "width_of_hyperbolic_range_eV": 0.0, "absorption_of_a_small_sphere_in_water_um2_per_um3": {"400 to 700 nm": 20, "700 to 1350 nm": 6.4}, "mean_interband_ε2_from_800_to_2500_nm": 28}, "structure": {"cell": {"a": 4.241, "b": 5.472, "c": 8.637}, "sites": [["Ca", "4i", 0, 0, 0.3019], ["Ni", "2b", 0, 0.5, 0.5], ["Pd", "4g", 0, 0.2506, 0]], "relaxed_in": "r²SCAN", "starting_structure": "a calculated one from the Alexandria database"}, "ground_state": {"method": "r²SCAN", "program": "dft", "energy_above_hull_meV_per_atom": 40, "magnetic_order": "none"}, "notes_on_the_results": {"notes": ["The free electrons' plasma energy is 3.41 eV (3.6 along a, 3.7 along b and 2.9 along c). The plasmon is given for light polarised along b, where the crystal conducts best. With the transitions between bands, the lowest plasmon lies at 8.08 eV, where that polarisation's ε₁ rises through zero and ε₂, with the free electrons' part, is 1.2. By axis, the lowest plasmons are: 7.67 eV along a, none under 8 eV along b and none under 8 eV (a zero at 0.81 eV is too damped) along c.", "For light polarised along b, the ε₂ of the transitions between bands is already over 1 at 0.3 eV, the lowest energy that is looked at, so no onset is given. A clear window, in which it stays under 1 just above the plasmon, is looked for only where the plasmon lies under 5 eV.", "At 633 nm, by axis, ε is −12 + 21i along a, −5.0 + 14i along b and 5.2 + 9.1i along c. Depending on the polarisation, it reflects 67% along a, 56% along b and 34% along c, a contrast of 33 points.", "The absorption of a small sphere of it in water has no strong, clear peak between 0.5 and 5 eV, but rises to 104 μm² per μm³ by 5 eV. The sphere's plasmon needs ε₁ near −3.5 and a small ε₂.", "From 0.82 eV to 4.62 eV, ε₁ is negative for one polarisation and positive for another, and that is the widest of several such stretches. But to count as hyperbolic it has to be larger in size than ε₂ in both, and no such range is 0.05 eV wide. Within that stretch it comes nearest at 2.04 eV, where ε is −12 + 16i along a, −3.8 + 14i along b and 5.9 + 9.3i along c."]}, "run_times": {"this_property": ["r²SCAN single point with independent-particle optics (5 atoms, 600 k-points, 93 bands, k·p interpolation between the k-points): 46 s on 4 vCPUs (AMD EPYC)."]}}